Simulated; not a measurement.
{"formula": "WMo4Si3", "space_group": "I4/mcm", "property": "relaxed structure and formation energy", "method": {"name": "r²SCAN", "program": "dft", "known_error": "On alloys and other crystals with few anions or none in our tests, it missed measured formation enthalpies by 0.05 eV per atom and volumes by 1.5% on average. Its competing phases and elements may have used any of our builds. Put on one zero, their energies agreed within 0.13 meV per atom in nine of ten, but about one magnetic run in fifty ended in another state."}, "notes": ["A learned potential took the relaxation's first steps, and DFT finished it. No distortion of lower symmetry was looked for, except any that an order of spins or orbitals brings, so the crystal may be unstable against one.", "The values with spin–orbit coupling rest on a further run, with no atom moved. All the others leave it out.", "The hull is built from a list of measured and predicted phases of these elements, in the same method. Most of those were relaxed by a learned potential and then loosely by DFT, which in a few left the potential's cell as it was.", "In our tests the cohesive energies of 22 transition metals missed by 0.4 eV per atom on average, and a compound carries its elements' errors in proportion.", "The states at the Fermi level are averaged over about 0.1 eV.", "A label such as Si1 counts that element's sites, in the structure's order.", "The formation energy is relative to bcc W, bcc Mo and diamond Si.", "Our list of phases has no other structure of this formula, so none was compared."], "structure": {"cell": {"a": 9.62, "c": 4.933}, "sites": [["W", "4b", 0, 0.5, 0.25], ["Mo", "16k", 0.0761, 0.2241, 0], ["Si", "4a", 0, 0, 0.25], ["Si", "8h", 0.1678, 0.6678, 0]], "relaxed_in": "r²SCAN", "before_relaxation": {"source": "a guess, made by putting other elements into another crystal's structure, and relaxing or resizing it with learned potentials", "space_group": "I4/mcm", "cell": {"a": 9.622, "c": 4.949}, "sites": [["W", "4b", 0, 0.5, 0.25], ["Mo", "16k", 0.0754, 0.2245, 0], ["Si", "4a", 0, 0, 0.25], ["Si", "8h", 0.1686, 0.6686, 0]]}}, "values": {"formation_energy_eV_per_atom": -0.356, "energy_above_hull_meV_per_atom": 4, "cohesive_energy_eV_per_atom": 5.92, "band_gap_eV": 0.0, "states_at_fermi_level_per_eV_per_atom": 0.51, "unenhanced_sommerfeld_coefficient_mJ_per_K2_per_mol_of_atoms": 1.2, "density_g_per_cm3": 9.48, "volume_Å3_per_atom": 14.27, "magnetic_order": "none", "formation_energy_with_spin_orbit_eV_per_atom": -0.35, "band_gap_with_spin_orbit_eV": 0.0, "states_at_fermi_level_with_spin_orbit_per_eV_per_atom": 0.52, "dimensions_of_bonding": 3, "is_polar": false, "nearest_neighbours_Å": {"Si–Si": 2.47, "W–W": 2.47, "Mo–Si": 2.52}, "neighbours": {"W": "2 W at 2.47 Å, 4 Si at 2.60 Å and 8 Mo at 3.02 Å", "Mo": "6 Si at 2.52 to 2.82 Å, 7 Mo at 2.72 to 3.22 Å and 2 W at 3.02 Å", "Si1": "2 Si at 2.47 Å and 8 Mo at 2.59 Å", "Si2": "8 Mo (2 at 2.52, 2 at 2.57 and 4 at 2.82 Å) and 2 W at 2.60 Å"}, "lowest_mixture_of_other_formulas": [{"formula": "Mo5Si3", "space_group": "I4/mcm", "share_of_atoms": 0.714, "formation_energy_eV_per_atom": -0.399, "structure_is_from": "the Materials Project"}, {"formula": "MoSi2", "space_group": "I4/mmm", "share_of_atoms": 0.161, "formation_energy_eV_per_atom": -0.471, "structure_is_from": "the Materials Project"}, {"formula": "W", "share_of_atoms": 0.125}], "energy_above_that_mixture_meV_per_atom": 4}, "notes_on_the_results": {"notes": ["The relaxed crystal is itself among the listed phases, one built by analogy with a form of VMo₄Si₃.", "No lower state came from starting with parallel or opposed spins."]}, "run_times": {"relaxation_and_ground_state": ["The learned potential PET-MAD, first guess at the structure, which DFT may not use (16 atoms): 22 s on 4 vCPUs (AMD EPYC).", "r²SCAN single point, 6 runs (16 atoms): from 11 s (160 k-points, light settings) to 24 s (375 k-points) on 4 vCPUs (AMD EPYC), summing to 1.8 min.", "r²SCAN single point, 5 runs (spin-polarised, light settings): from 9 s (16 atoms, 160 k-points) to 16 s (32 atoms, 80 k-points) on 16 vCPUs (AMD EPYC), summing to 62 s.", "r²SCAN relaxation, 2 runs (16 atoms, 5 steps): 8 s (160 k-points) and 12 s (375 k-points) on 16 vCPUs (AMD EPYC).", "r²SCAN single point with band energies (16 atoms, 192 k-points, bands at 129 k-points): 15 s on 16 vCPUs (AMD EPYC).", "r²SCAN single point with density of states (16 atoms, 81 k-points, 648-point k-mesh for the density of states): 11 s on 16 vCPUs (AMD EPYC).", "r²SCAN+SOC single point with density of states (16 atoms, 81 k-points, 648-point k-mesh for the density of states): 24 s on 16 vCPUs (AMD EPYC).", "Together these used 44 vCPU-minutes."]}}